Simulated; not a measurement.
{"formula": "SiTe2", "space_group": "Ibam", "property": "spin–orbit splittings at the band edges", "method": {"name": "r²SCAN with spin–orbit coupling", "program": "dft", "known_error": "In our tests on 11 semiconductors with no atom heavier than tellurium, r²SCAN's split-off energies were typically 5% under the measured ones (in Carrier and Wei, arXiv:cond-mat/0403409), while its gaps are usually too narrow, and its spin splittings have had only one test against measurement (Sakano et al., arXiv:1205.3005)."}, "notes": ["The bands, and so the gap, were made self-consistent with spin–orbit coupling, with no atom moved.", "The crystal has an inversion, which with time reversal keeps every level twofold, so no band's spins are split.", "Coordinates of k are in the reciprocal axes of the conventional cell.", "The remaining notes are on the crystal's structure and ground state.", "The ground state's two gaps alone don't show whether spin–orbit coupling has inverted the bands.", "With spin–orbit coupling a gap in r²SCAN+rVV10 is usually too narrow, unless the bands are inverted, so it needn't be nearer the real one than the gap without."], "caution": "Some of these results are doubtful; see the notes after them.", "values": {"r²SCAN_gap_without_the_coupling_eV": 0.39, "r²SCAN_gap_with_the_coupling_eV": 0.25, "valence_top_at": "Γ", "conduction_bottom_at": "zone-boundary point k = (0, 1, 0)", "valence_spin_splitting_meV": 0, "valence_spin_splitting_coefficient_α_eV_Å": 0, "conduction_spin_splitting_meV": 0, "conduction_spin_splitting_coefficient_α_eV_Å": 0}, "structure": {"cell": {"a": 6.791, "b": 9.486, "c": 6.438}, "sites": [["Si", "4a", 0, 0, 0.25], ["Te", "8j", 0.2185, 0.1326, 0]], "relaxed_in": "r²SCAN+rVV10", "starting_structure": "a calculated one from the Alexandria database"}, "ground_state": {"method": "r²SCAN+rVV10", "program": "dft", "energy_above_hull_meV_per_atom": 32, "magnetic_order": "none"}, "notes_on_the_results": {"notes": ["In so narrow a gap the coupling may have inverted the bands, which this calculation doesn't check.", "Without the coupling, neither edge is a threefold level that lies clear of the other bands, so no split-off energy is given.", "The remaining notes are on the crystal's structure and ground state.", "The crystal's relaxation moved far from the starting structure.", "The crystal lies 32 meV per atom above another structure of this formula, one built by analogy with a form of SiS₂, in space group P2_1/c, whose strongest bonds, judged by their lengths, form a three-dimensional network.", "In r²SCAN+rVV10, a gap as narrow as this crystal's is often half the real one, or less."]}, "run_times": {"this_property": ["r²SCAN single point, 2 runs (6 atoms): 5 s (48 k-points) and 8 s (192 k-points) on 4 vCPUs (AMD EPYC).", "r²SCAN single point with band energies, 2 runs (6 atoms, 5×5×5 k-mesh): 10 s (bands at 15 k-points) and 15 s (bands at 103 k-points) on 4 vCPUs (AMD EPYC).", "r²SCAN+SOC single point with band energies (6 atoms, 72 k-points, with a search for the band edges over many further k-points): 12 s on 16 vCPUs (AMD EPYC).", "Together these used 5.7 vCPU-minutes."]}}